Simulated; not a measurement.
{"material": "Ruddlesden–Popper Sr₃Ti₂O₇, as a (001) film at −1% biaxial strain", "wanted": "its permittivity, soft modes and gap, as a capacitor's dielectric", "series": ["Ruddlesden–Popper Sr₃Ti₂O₇, as a (001) film under biaxial strain: the strain changes", "Ruddlesden–Popper Srₙ₊₁TiₙO₃ₙ₊₁, as a (001) film at −1% biaxial strain: n changes"], "method": "Plane-wave PAW DFT in VASP 6.6.1 (a patched build, r10), at 0 K and without spin, in a neutral periodic cell, Sr₆Ti₄O₁₄. It has a cutoff of 600 eV, mostly the GW potentials, a correction for Pulay stress, and 16 k-points, moved a quarter of a step off Γ. The learned potential PET-MAD searched for distortions from 33 shaken starts, and PBEsol relaxed its lowest minimum. Each functional relaxed the atoms and the lattice itself, and went on downhill wherever a vibration at Γ was unstable, alone or with a strain, whose stiffness was taken from the learned potential. So only distortions with this cell's period were tried. The film is a bulk cell with no surfaces, which can stretch and shear out of its plane. Its strain is counted from the stress-free cell's lattice in the same functional, made tetragonal at its own volume, and is positive in tension. Force constants are by central differences: along all 69 directions in PBEsol, and along the soft and polar ones (15 in r²SCAN+rVV10 and 15 in the LDA) in the others, with PBEsol's between the rest. Optical permittivities and Born charges are by perturbation theory, which VASP doesn't have for meta-GGAs. So each permittivity that is labelled r²SCAN+rVV10 has that functional's structure and forces, but PBEsol's optical part and Born charges on that structure. For fields of 1 MV/cm, the atoms are relaxed at fixed strain under the field's forces on their zero-field Born charges, with the symmetry that the field leaves. Gaps are on a finer mesh through Γ. A hybrid's is for the r²SCAN+rVV10 structure, as PBEsol's gap there plus the hybrid's change from it on a coarse mesh. The dielectric-dependent hybrid is PBE0 with its share of exact exchange set to 1 over PBEsol's mean optical permittivity there.", "definitions": "Permittivities are relative and at fixed strain, for one domain with classical ions at 0 K, and have no part from moving walls, hopping defects or carriers. a, b and c are the conventional axes of the ideal Ruddlesden–Popper structure, as this cell deforms them. Where it shears them, values along a, b and c are along the three perpendicular directions that lie nearest to them. A mean is a third of the trace. A numerical range is for every force constant being 0.1 eV/Å² stiffer or softer, and a permittivity is given as over a value where a direction that carries a dipole is too flat to resolve. The permittivity between two fields is the change in electric displacement over the change in field, each applied to the relaxed cell. An axis's soft mode is the lowest transverse vibration that gives at least a tenth of the ions' permittivity along it, or else the one that gives most. Where several give about a tenth, a slight change in the forces can change which that is. Even with no strain, a film's plane can split equal vibrations, and so their share. A negative frequency is an imaginary one. A polar distortion is one that allows a polarisation which the ions on their ideal sites wouldn't, and may be only a dopant's off-centring. Shifts are from the nearest ideal sites, less the anions' mean shift. Their polarisation has no part from the electrons, and includes that of the atoms that move around a dopant or vacancy, which isn't ferroelectricity. Space groups hold within 0.012 Å, and coordinations are Hoppe's effective ones. A cell's framework is the bonds of the cations on Ti's sites, up to 1.3 times each one's mean length. The cell counts as its phase while it keeps most of the ideal framework's bonds, gains few others, and keeps roughly its shape, so it may be tilted, distorted, or rebuilt around a dopant.", "known_errors": ["Against measurements, where the first method is judged by marks that were set beforehand. In these checks alone, a cell with any polar distortion counts as having a 1/ε of 0, since none of the measured crystals is ferroelectric.", "1/ε of titanates and KTaO₃ at room temperature, in r²SCAN+rVV10, PBEsol and the LDA: 5 values are off by a mean 46%, 61% and 32%, or with signs −43%, −61% and −12% (mark 20%). That misses. Scored again afterwards, with each polar cell's own permittivity: 5 values are off by a mean 36%, 42% and 32%, or with signs −33%, −41% and −12%.", "1/ε of rutile, titanates and BaZrO₃ under 50 K, in r²SCAN+rVV10, PBEsol and the LDA: 6 values are off by a mean 32%, 49% and 31%, or with signs −27%, −49% and −2.7% (mark 20%). That misses.", "1/ε between undoped oxides or their axes, in r²SCAN+rVV10, PBEsol and the LDA: 20 changes are off by 23%, 24% and 26% of their mean size (mark 50%); the sign is right in 20, 20 and 20 of 20 (mark 80%). That passes. Scored again afterwards, with each polar cell's own permittivity: 20 changes are off by 24%, 26% and 26% of their mean size; the sign is right in 20, 19 and 20 of 20.", "Whether a crystal, alloy or strained film is ferroelectric when cold, in r²SCAN+rVV10, PBEsol and the LDA: it's right in 17, 15 and 17 of 19 (mark 80%). That passes.", "Anatase's soft mode under strain, with no measurement on strained rutile, in r²SCAN+rVV10, PBEsol and the LDA: 3 changes are off by 113%, 121% and 62% of their mean size (mark 50%); the sign is right in 3, 3 and 3 of 3 (mark 100%). That misses.", "SrTiO₃'s permittivity between ±1 MV/cm at room temperature, from a fit that is probably extrapolated, and which of two directions in rutile a field lowers more, in r²SCAN+rVV10, PBEsol and the LDA: 1 value is off by 39%, 54% and 17%, or with signs 39%, 54% and 17% (mark 30%); the sign is right in 1, 1 and 1 of 1 (mark 100%). That misses.", "Undoped oxides' soft modes at room temperature, in r²SCAN+rVV10, PBEsol and the LDA: 11 values are off by a mean 17%, 27% and 15%, or with signs −14%, −27% and −9% (mark 15%). That misses.", "Lattice constants from rutile to RuO₂, IrO₂ and SnO₂, in r²SCAN+rVV10, PBEsol and the LDA: 6 changes are off by 10%, 17% and 16% of their mean size (mark 20%); the sign is right in 6, 6 and 6 of 6 (mark 100%). That passes.", "Undoped oxides' lattice constants at room temperature, in r²SCAN+rVV10, PBEsol and the LDA: 12 values are off by a mean 0.2%, 0.3% and 1.2%, or with signs −0.2%, −0.3% and −1.2% (mark 0.5%). That passes.", "Undoped oxides' optical permittivity, which for the first method is PBEsol's on its structure, in r²SCAN+rVV10, PBEsol and the LDA: 7 values are off by a mean 15%, 16% and 15%, or with signs 15%, 16% and 15% (mark 10%). That misses.", "Undoped oxides' gaps, mostly optical ones, in HSE06, the dielectric-dependent hybrid, r²SCAN+rVV10, PBEsol and the LDA: 18 values are off by a mean 8%, 6%, 29%, 42% and 40%, or with signs −2.6%, 3.0%, −29%, −42% and −40% (mark 10%); 11 changes are off by 38%, 20%, 38%, 48% and 43% of their mean size (mark 50%); the sign is right in 10, 11, 10, 9 and 10 of 11 (mark 80%). That passes.", "A ferroelectric cell's permittivity is that of one frozen domain. So a dopant or strain that makes it more polar can lower it here, and yet raise it at room temperature, by bringing the Curie point nearer. No such permittivity has a check against measurements.", "A finer k-mesh moved a soft mode's force constant by up to 0.1 eV/Å² in rutile, anatase and SrTiO₃, which is about 3% of a permittivity of 100, and 30% of one of 1,000. Equivalent axes can differ by as much. Four cases were repeated whole on finer meshes, which moved their gaps by under 1%.", "In the first 63 repeats in Quantum ESPRESSO, with other potentials, PBEsol's 1/ε differed by a median 3%. Soft crystals differed more: KTaO₃'s permittivity was about 330 here and 2,500 there, and BaO's 109 and 75.", "The learned potential slightly favours polar forms. Of the first 135 cells that were searched again from another seed, two ended lower, by 1 and 4 meV per formula unit. "], "doubts": ["Some of these results are doubtful; see the notes after them."], "static_permittivity_normal_to_the_film": {"r²SCAN+rVV10": 30.8, "PBEsol": 32.7, "LDA": 29.8}, "static_permittivity_along_a_b_c": {"r²SCAN+rVV10": [80.5, 80.5, 30.8], "PBEsol": [99.1, 99.1, 32.7], "LDA": [77.9, 77.9, 29.8]}, "mean_static_permittivity": {"r²SCAN+rVV10": 63.9, "PBEsol": 77.0, "LDA": 61.9}, "optical_permittivity_along_a_b_c": {"PBEsol on the r²SCAN+rVV10 structure": [5.57, 5.57, 5.23], "PBEsol": [5.56, 5.56, 5.24], "LDA": [5.58, 5.58, 5.25]}, "normal to the film": {"static_permittivity's_numerical_range": {"r²SCAN+rVV10": [30.4, 31.2], "PBEsol": [32.2, 33.1], "LDA": [29.5, 30.2]}, "permittivity_between_fields_of_±1_MV_per_cm": {"r²SCAN+rVV10": 30.8, "PBEsol": 32.7, "LDA": 29.8}, "polarisation_gained_in_each_field_uC_per_cm2": {"r²SCAN+rVV10": [2.64, 2.64], "PBEsol": [2.81, 2.81], "LDA": [2.55, 2.55]}, "energy_stored_in_each_field_J_per_cm3": {"r²SCAN+rVV10": [1.32, 1.32], "PBEsol": [1.4, 1.4], "LDA": [1.27, 1.27]}}, "soft_mode_along_a_b_c_per_cm": {"r²SCAN+rVV10": [154, 154, 197], "PBEsol": [100, 100, 188], "LDA": [150, 150, 198]}, "its_share_of_the_ions'_permittivity": {"r²SCAN+rVV10": [0.68, 0.68, 0.35], "PBEsol": [0.11, 0.11, 0.39], "LDA": [0.62, 0.62, 0.37]}, "the_cell's_lowest_and_highest_optical_vibration_per_cm": {"PBEsol": [39, 841]}, "gap_eV": {"r²SCAN+rVV10": 2.42, "PBEsol": 1.98, "LDA": 1.98, "HSE06": 3.54, "dielectric-dependent hybrid": 3.66}, "dielectric-dependent_hybrid's_share_of_exact_exchange": 0.183, "space_group": {"r²SCAN+rVV10": "I4/mmm", "PBEsol": "I4/mmm", "LDA": "I4/mmm"}, "a_b_c_A": {"r²SCAN+rVV10": [3.852, 3.852, 20.43], "PBEsol": [3.847, 3.847, 20.359], "LDA": [3.811, 3.811, 20.164]}, "angles_deg": {"r²SCAN+rVV10": [90.0, 90.0, 90.0], "PBEsol": [90.0, 90.0, 90.0], "LDA": [90.0, 90.0, 90.0]}, "volume_per_formula_unit_A3": {"r²SCAN+rVV10": 151.54, "PBEsol": 150.69, "LDA": 146.44}, "mean_polar_shift_of_Ti_along_a_b_c_A": {"r²SCAN+rVV10": [0.0, 0.0, 0.0], "PBEsol": [0.0, 0.0, 0.0], "LDA": [0.0, 0.0, 0.0]}, "mean_angle_at_the_anions_that_join_octahedra_deg": {"r²SCAN+rVV10": 178.6, "PBEsol": 178.6, "LDA": 178.5}, "as_a_film": {"normal_along_a_b_c": [0.0, 0.0, 1.0], "mean_stress_in_the_plane_GPa": {"r²SCAN+rVV10": -3.4, "PBEsol": -3.3, "LDA": -3.6}, "energy_over_the_stress-free_cell_meV_per_formula_unit": {"r²SCAN+rVV10": 31.5, "PBEsol": 30.8, "LDA": 32.2}}, "what_explains_them_in_r²SCAN+rVV10": {"by_element": {"Sr": {"mean_bond_A": 2.681, "shortest_bond_A": 2.48, "coordination": 9.8, "largest_shift_A": 0.03, "mean_PBEsol_born_charge_along_a_b_c_e": [2.45, 2.45, 2.68]}, "Ti": {"mean_bond_A": 1.941, "shortest_bond_A": 1.926, "coordination": 6.0, "largest_shift_A": 0.04, "mean_PBEsol_born_charge_along_a_b_c_e": [7.19, 7.19, 5.71]}, "O": {"largest_shift_A": 0.05, "mean_PBEsol_born_charge_along_a_b_c_e": [-3.1, -3.1, -2.78]}}, "framework's_bonds": {"ideal": 24, "lost": 0, "new": 0}, "valence_edge": {"over_the_mean_potential_at_the_oxygen_cores_eV": 122.0, "elements'_shares": {"O": 0.98}}, "conduction_edge": {"over_the_mean_potential_at_the_oxygen_cores_eV": 124.42, "elements'_shares": {"Ti": 0.94}}}, "changes": {"from": "Ruddlesden–Popper Sr₃Ti₂O₇, as a (001) film at 0% biaxial strain", "1000 over the static permittivity normal to the film": {"r²SCAN+rVV10": -3.3, "PBEsol": -3.4, "LDA": -3.6, "methods_agree_on_the_sign": "yes"}, "1000 over the mean static permittivity": {"r²SCAN+rVV10": 5.7, "PBEsol": 5.8, "LDA": 5.1, "methods_agree_on_the_sign": "yes"}, "the permittivity between fields of ±1 MV/cm normal to the film": {"r²SCAN+rVV10": 2.9, "PBEsol": 3.2, "LDA": 2.8, "methods_agree_on_the_sign": "yes"}, "the gap, in eV": {"r²SCAN+rVV10": 0.07, "PBEsol": 0.06, "LDA": 0.07, "HSE06": 0.07, "dielectric-dependent hybrid": 0.05, "methods_agree_on_the_sign": "yes"}}, "r²SCAN+rVV10_structure": {"cell_A": [[3.852, 3.852, 0.0], [3.852, -3.852, 0.0], [-1.926, -1.926, -10.215]], "fractional_positions": {"Sr": "0.1849 0.5000 0.3699; 0.0000 0.5000 0.0000; 0.6849 0.0000 0.3699; 0.3151 0.0000 0.6301; 0.5000 0.0000 0.0000; 0.8151 0.5000 0.6301", "Ti": "0.4026 0.5000 0.8051; 0.0974 0.0000 0.1949; 0.9026 0.0000 0.8051; 0.5974 0.5000 0.1949", "O": "0.1539 0.2500 0.8079; 0.1539 0.7500 0.8079; 0.3064 0.5000 0.6127; 0.3461 0.2500 0.1921; 0.6539 0.2500 0.8079; 0.1936 0.0000 0.3873; 0.8064 0.0000 0.6127; 0.0000 0.0000 0.0000; 0.3461 0.7500 0.1921; 0.6539 0.7500 0.8079; 0.8461 0.7500 0.1921; 0.8461 0.2500 0.1921; 0.6936 0.5000 0.3873; 0.5000 0.5000 0.0000"}}, "notes_on_the_results": {"doubts": ["In the LDA a vibration is so flat that the space group, and the directions of any tilts or polarisation, aren't settled."]}, "run_times": ["a search with the learned potential PET-MAD, 2 runs (24 atoms): 64 to 75 s each on 16 vCPUs (AMD EPYC).", "PBEsol relaxation in VASP, 4 runs (24 atoms): 230 to 430 s each on 16 vCPUs (AMD EPYC).", "PBEsol forces on displaced atoms in VASP, 4 runs (24 atoms): 811 to 1,069 s each on 16 vCPUs (AMD EPYC).", "r²SCAN+rVV10 relaxation in VASP, 2 runs (24 atoms): 839 to 973 s each on 16 vCPUs (AMD EPYC, Intel Xeon).", "PBEsol permittivity and Born charges by perturbation theory in VASP, 3 runs (24 atoms): 976 to 2,142 s each on 16 vCPUs (AMD EPYC, Intel Xeon).", "r²SCAN+rVV10 forces on displaced atoms in VASP, 7 runs (24 atoms): 628 to 2,254 s each on 16 vCPUs (AMD EPYC).", "r²SCAN+rVV10 relaxation under constant forces in VASP (24 atoms): 902 s on 16 vCPUs (Intel Xeon).", "r²SCAN+rVV10 levels on a fine mesh in VASP (24 atoms): 213 s on 16 vCPUs (Intel Xeon).", "PBEsol relaxation under constant forces in VASP (24 atoms): 214 s on 16 vCPUs (AMD EPYC).", "PBEsol levels on a fine mesh in VASP, 3 runs (24 atoms): 179 to 230 s each on 16 vCPUs (AMD EPYC).", "LDA relaxation in VASP, 2 runs (24 atoms): 263 to 387 s each on 16 vCPUs (Intel Xeon).", "LDA forces on displaced atoms in VASP, 3 runs (24 atoms): 205 to 823 s each on 16 vCPUs (AMD EPYC).", "LDA permittivity and Born charges by perturbation theory in VASP (24 atoms): 1,039 s on 16 vCPUs (AMD EPYC).", "LDA relaxation under constant forces in VASP (24 atoms): 197 s on 16 vCPUs (Intel Xeon).", "LDA levels on a fine mesh in VASP (24 atoms): 170 s on 16 vCPUs (AMD EPYC).", "HSE06 single point in VASP, 2 runs (24 atoms): 495 to 593 s each on 32 vCPUs (AMD EPYC, Intel Xeon).", "dielectric-dependent hybrid single point in VASP (24 atoms): 765 s on 32 vCPUs (AMD EPYC)."]}